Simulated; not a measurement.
{"formula": "CaCoGa6", "space_group": "P4/mmm", "property": "orbital make-up of the electronic states", "method": {"name": "r²SCAN, with Löwdin's projections of the states", "program": "our DFT code", "known_error": "In our tests on 61 crystals, our DFT code and VASP agreed within 0.05 eV on a centre and 1 point on a share nine times in ten, but another choice of orbitals often changes a share by 10 to 60% of itself, and typically moves a centre by 0.1 eV, or by 0.3 for an early metal's d and 0.7 for a metal's p."}, "notes": ["Our DFT code projects the states on free atoms' orbitals, made orthogonal by Löwdin's method, and our own script averages over energy, so counts and shares are approximate.", "A shell's centre is the mean energy of the middle 80% of its filled states, over all its element's atoms, and its marks are the means around their 10% and 90% points. Its count includes its share of the bonds, so a formally empty shell has one too.", "Energies are from the Fermi level, and states are counted down to −12 eV, or −17 for Ga 4s and Ga 4p. A shell may have gaps between its marks, so its centre is a mean and needn't be a level. Weight in a distant band can pull a mark far out, and the centre too.", "Densities of states are of both spins, and are converged to about 5%, except beside narrow peaks and in dips. Those at the Fermi level are averaged over about 0.1 eV, so beside a steep edge they take in its tail.", "The rest of the states lies in shells that aren't named, such as most elements' outer s, or in no orbital, as between the atoms. Most metals' empty p shells aren't projected on, so their neighbours' counts and shares take in part of that weight.", "The empty d shell of Ca is projected on for the shares, and not for the counts.", "The d shell of Ca is wide enough to take in part of the neighbours' states, so its weight at the Fermi level can be too high.", "The remaining notes are on the crystal's structure and ground state.", "r²SCAN puts the magnetic metals Cr, Fe and Co too low in energy beside many of their compounds, so one that has been made can seem unstable, most of all where that element is among its competing phases."], "structure": {"cell": {"a": 4.118, "c": 8.288}, "sites": [["Ca", "1a", 0, 0, 0], ["Co", "1b", 0, 0, 0.5], ["Ga", "2h", 0.5, 0.5, 0.1464], ["Ga", "4i", 0, 0.5, 0.3406]], "relaxed_in": "r²SCAN", "starting_structure": "a calculated one from the Alexandria database"}, "values": {"filled_shells": {"Co 3d": {"electrons_per_atom": 8.0, "centre_eV": -1.33, "lower_mark_eV": -3.0, "upper_mark_eV": -0.5}, "Ga 4s": {"electrons_per_atom": 1.1, "centre_eV": -6.65, "lower_mark_eV": -10.1, "upper_mark_eV": -2.3}, "Ga 4p": {"electrons_per_atom": 2.2, "centre_eV": -3.62, "lower_mark_eV": -8.5, "upper_mark_eV": -0.7}}, "states_at_the_fermi_level_per_eV_per_atom": 0.35, "mean_states_per_eV_per_atom_in_ranges_from_the_fermi_level": {"−1.5 to 0 eV": 0.74, "−0.3 to 0 eV": 0.38, "0 to 0.3 eV": 0.34, "0 to 1.5 eV": 0.25}, "shares_at_the_fermi_level_percent": {"Ga 4p": 53, "Co 3d": 28, "Ca 3d": 9, "Ga 4s": 7, "the rest": 3}, "states_at_the_fermi_level_per_eV_per_atom_of_its_element": {"Ca 3d": 0.24, "Co 3d": 0.78, "Ga 4s": 0.031, "Ga 4p": 0.24}}, "ground_state": {"method": "r²SCAN", "program": "our DFT code", "energy_above_hull_meV_per_atom": 33, "magnetic_order": "none"}, "notes_on_the_results": {"notes": ["Within 1.5 eV of the Fermi level the density of states, per eV and atom and averaged over about 0.1 eV, is highest (1.16) at −1.00 eV. It stays above half of that from −1.38 to −0.43 eV. Within 1.5 eV of the Fermi level it is lowest (0.16) at +1.25 eV."]}, "run_times": {"this_property": ["Our DFT code, r²SCAN single point with density of states, 2 runs (8 atoms, 405 k-points, 2,048-point k-mesh for the density of states): 12 to 15 s each on 16 vCPUs (AMD EPYC).", "Of these, the runs added for the analysis of the shells (methods run: r²SCAN) used 4.0 vCPU-minutes.", "Of these, the runs added for the analysis of the Fermi level (methods run: r²SCAN) used 3.2 vCPU-minutes.", "A calculation may also rest on runs that weren't added for it."]}}